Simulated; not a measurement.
{"step": "CH3CH2C* → CH3CHC* + H*", "face": "Co(0001)", "about": "Part of a network of reactions for the thermal atomic layer deposition of Co on itself. The slab was cut from the crystal at rev-vdW-DF2's lattice (a = 2.478, c = 4.003 Å), and is 6.0 Å thick, with its lowest 50% of atoms held. It's a magnet in rev-vdW-DF2, with up to 1.7 μB on an atom, and the learned potentials that proposed its structures take no spin. In rev-vdW-DF2's tests of this slab with Cl, CO and an adatom, a finer k-mesh than the energies' moved an energy of adsorption by up to 0.02 eV (1.2%), a wider cell (where the site was the same) by 0.01 eV (0.7%), and more held layers by 0.02 eV (0.9%), where the percentages are of those energies' mean size. r²SCAN+rVV10 makes the clean slab a stronger magnet than rev-vdW-DF2 does (1.80 μB an atom against 1.67), and can stand apart on it: counted from CH₄ and H₂, it puts a C atom 0.67 eV higher, against at most 0.13 on the pure metals without spin.", "method": "Plane-wave PAW DFT in our DFT code. rev-vdW-DF2 made the structures and vibrations, from starts that learned potentials proposed, and r²SCAN+rVV10, optB88-vdW and RPBE are single points on those structures. optB88-vdW is close kin to rev-vdW-DF2, so their agreement shows little, and RPBE has no dispersion, so it binds large fragments too weakly. A star marks what is adsorbed. Each fragment is alone in its cell on a clean face, where a film that grows is crowded and rough. Energies are electronic, with no zero-point energy unless they say so. The slab is Co64, with its lowest 32 atoms held, in a cell of 0.85 nm² by 22.5 Å, with a dipole correction. Its k-mesh is 2×2 shifted for structures and 3×3 shifted for energies, which are extrapolated from a Gaussian smearing of 0.2 eV. Each energy had a search for lower electronic states. rev-vdW-DF2's also tested for a magnet, and the other methods have spin only where it found one. Wavenumbers are with the slab held still, so by the reduced mass the stretch of a bond to one of its atoms is too low, by up to about half where that atom is much the lighter. Reactants and products are each at their lowest found, and apart, from runs that aren't among those timed here. Atoms count as bonded within 1.22 times the sum of their covalent radii plus 0.1 Å, and hollows of different stacking aren't told apart.", "search": "The learned potential PET-MAD began 18 scans and 40 guesses with the bonds half made, and refined the lowest, which it also tried at 24 other places. Another learned potential climbed from 32 copies of the lowest tops. DFT tried 2 of the lowest paths, and a lower one may exist. Moves between sites and conformers are taken to be faster than the step. One calculator jumped between all these structures, which is the likely cause of any warning on its trajectory's energy.", "known_errors": ["Against 15 barriers of small molecules on Ru, Rh, Ir and NiAl, derived from measurements (three are those of functionals that match molecular beams, one of them RPBE), the mean absolute error was 0.41 eV (46% of the mean size) in rev-vdW-DF2, 0.50 (55%) in r²SCAN+rVV10, 0.35 (39%) in optB88-vdW and 0.16 (18%) in RPBE. On average rev-vdW-DF2 put the 7 from the gas 0.56 eV (77%) too low, the 5 splittings on the surface 0.29 eV (31%) too low and the 3 recombinations 0.28 eV (22%) too high. In rev-vdW-DF2, 29 differences between them of over 0.2 eV (0.87 on average) were 58% off, and 86% had the right sign. So rev-vdW-DF2 missed our pass mark (0.2 eV and 25%, with differences under 50% off and 85% right in sign). RPBE met it. Trends between faces are barely tested. No measured case had a halogen, a precursor or a large ligand, or was on Mo or a silicide.", "A random 162 steps were searched again on PET-MAD alone, about three times as hard and from another seed. In rev-vdW-DF2 its top was over 0.1 eV lower (about 14% of a typical barrier) in 24, and that much higher in 11. Only 10 of the lower ones were converged saddles that lead to the products, and those were at most 0.5 eV lower.", "As a test of the program alone, VASP made r²SCAN+rVV10 single points on the same structures for 1099 steps of smaller fragments without spin. Its barriers differed from our DFT code's by a mean 0.004 eV (0.6% of their mean size), and by at most 0.03."], "outcome": "The top is a saddle that was converged on DFT's forces, with a negative curvature along its mode. DFT relaxations from its two sides gave the structures before and after it. Those could stop at 0.05 eV/Å, so either may be a shelf and no true minimum.", "top_above_the_reactants_eV": {"rev-vdW-DF2": 0.58, "r²SCAN+rVV10": 0.57, "optB88-vdW": 0.67, "RPBE": 0.81, "range": "0.24 eV, 37% of their mean size (0.10 eV without RPBE)"}, "reaction_energy_eV": {"rev-vdW-DF2": 0.06, "r²SCAN+rVV10": -0.07, "optB88-vdW": 0.12, "RPBE": 0.24, "range": "0.31 eV, 253% of their mean size (0.19 eV without RPBE)", "signs": "differ"}, "rates": {"about": "By transition-state theory, at kT/h over the highest in free energy of the top and the two sides, with no tunnelling, diffusion or count of equivalent paths. Where two fragments meet, a constant is per site, and is to be multiplied by both coverages. The adsorbate's atoms vibrate harmonically on a rigid slab, with imaginary modes and those under 50 cm⁻¹ raised to that, which understates the entropy of what is loosely bound.", "°C": [200, 300, 400], "forward": {"rev-vdW-DF2_zero_point_change_to_the_top_eV": -0.15, "rev-vdW-DF2_prefactor_over_the_top_at_300_°C_per_s": "2.6e+12", "log10_rate_constant_per_s": {"rev-vdW-DF2": [7.7, 8.6, 9.2], "r²SCAN+rVV10": [7.8, 8.7, 9.3], "optB88-vdW": [6.7, 7.8, 8.5], "RPBE": [5.3, 6.6, 7.5], "range": [2.5, 2.1, 1.8], "range_without_RPBE": [1.1, 0.9, 0.8]}}, "backward": {"rev-vdW-DF2_zero_point_change_to_the_top_eV": -0.01, "rev-vdW-DF2_prefactor_over_the_top_at_300_°C_per_s": "7.0e+12", "log10_rate_constant_per_s": {"rev-vdW-DF2": [7.4, 8.4, 9.1], "r²SCAN+rVV10": [6.1, 7.3, 8.2], "optB88-vdW": [7.0, 8.1, 8.8], "RPBE": [6.9, 8.0, 8.7], "range": [1.3, 1.1, 0.9], "range_without_RPBE": [1.3, 1.1, 0.9]}}}, "in_rev-vdW-DF2": {"apart": {"CH3CH2C*": "C to 3 Co", "CH3CHC*": "C to 3 Co; C to 1 Co", "H*": "H to 3 Co"}, "along_the_path": {"before": {"eV_against_the_top_on_the_structures_mesh": -0.56, "parting_C2–H3_Å": 1.11, "bonded": "C to 3 Co"}, "top": {"eV_against_the_top_on_the_structures_mesh": 0.0, "parting_C2–H3_Å": 1.56, "bonded": "C to 3 Co; C to 1 Co; H to 1 Co"}, "after": {"eV_against_the_top_on_the_structures_mesh": -0.44, "parting_C2–H3_Å": 2.58, "bonded": "C to 3 Co; C to 1 Co; H to 3 Co"}}, "at_the_top": {"bonds_to_the_slab_Å": {"C1–Co(s)": [1.86, 1.86, 1.89], "C2–Co(s)": [2.16], "H3–Co(s)": [1.56]}, "own_bonds_Å": {"C1–C2": 1.43, "C2–H4": 1.1, "C2–C5": 1.52, "C5–H6": 1.1, "C5–H7": 1.1, "C5–H8": 1.1}, "bader_charge_e": -0.54, "bader_charges_e": {"C1": -0.53, "C2": -0.05, "H3": -0.08, "H4": 0.05, "C5": 0.03, "H6": 0.01, "H7": 0.02, "H8": 0.01}, "work_function_eV": {"clean": 5.21, "with_it": 4.53}, "d_band_centre_of_the_bonded_atoms_when_clean_eV": -1.39, "moment_of_the_cell_μB": {"clean": 106.89, "with_it": 104.54}, "largest_move_of_a_slab_atom_Å": 0.13, "wavenumbers_cm-1": "880i 95 129 189 257 283 403 463 564 569 909 969 1036 1050 1190 1306 1353 1415 1426 1738 2917 2972 2986 3011", "structure_Å": "C1 0.00 0.00 1.20; C2 -0.01 1.03 2.20; H3 -0.10 2.37 1.43; H4 -0.97 1.18 2.71; C5 1.19 1.27 3.09; H6 1.18 2.29 3.52; H7 1.19 0.55 3.92; H8 2.13 1.14 2.53; Co(s) -1.28 -0.70 0.05; Co(s) -0.01 1.54 0.10; Co(s) 1.27 -0.70 0.04"}}, "run_times": ["a search for a fragment's poses with the learned potential PET-MAD (72 atoms): 403 s on 16 vCPUs (AMD EPYC).", "a search for a step's saddles with the learned potential PET-MAD (72 atoms): 663 s on 16 vCPUs (Intel Xeon).", "rev-vdW-DF2 search for a saddle and its ends in our DFT code, with the learned potential PET-MAD choosing the steps (72 atoms): 822 s on 16 vCPUs (AMD EPYC).", "rev-vdW-DF2 relaxation of a slab in our DFT code (64 atoms): 82 s on 16 vCPUs (Intel Xeon).", "rev-vdW-DF2 single point on a slab in our DFT code, with a search for lower electronic states, 3 runs (64 to 72 atoms): 138 to 294 s each on 16 vCPUs (Intel Xeon).", "r²SCAN+rVV10 single point on a slab in our DFT code, with a search for lower electronic states, 2 runs (64 to 72 atoms): 241 to 293 s each on 16 vCPUs (AMD EPYC).", "optB88-vdW single point on a slab in our DFT code, with a search for lower electronic states, 2 runs (64 to 72 atoms): 230 to 277 s each on 16 vCPUs (Intel Xeon).", "RPBE single point on a slab in our DFT code, with a search for lower electronic states, 2 runs (64 to 72 atoms): 124 to 243 s each on 16 vCPUs (AMD EPYC, Intel Xeon).", "searches for saddles and their ends with a learned potential, and not DFT (72 atoms): 12 s on one shared H100.", "rev-vdW-DF2 force constants of an adsorbate by finite differences in our DFT code, 2 runs (72 atoms): 376 to 512 s each on 16 vCPUs (AMD EPYC)."]}